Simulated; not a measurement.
{"formula": "Ba2CuIr3O12", "space_group": "P-1", "property": "magnetic ground state among collinear orders", "method": {"name": "r²SCAN+U (U = 3 eV on Cu)", "program": "dft", "known_error": "It can choose the wrong order, or give one to a crystal that really has none, and on three antiferromagnets of divalent Cu in our tests, r²SCAN with a U made the strongest coupling 1.3 to 1.9 times the measured one. Its competing phases and elements may have used any of our builds. Put on one zero, their energies agreed within 0.13 meV per atom in nine of ten, but about one magnetic run in fifty ended in another state."}, "notes": ["The moments are spins alone, and a site's is that within a sphere whose radius is about 0.4 of its atom's shortest bond. That holds only a third to three quarters of a 4d or 5d ion's spin.", "A label such as Ir1 counts that element's sites, in the structure's order.", "The values leave out spin–orbit coupling.", "The magnetic orders were compared without spin–orbit coupling, which is strong on Ir, and can change which is lowest."], "caution": "Some of these results are doubtful; see the notes after them.", "values": {"magnetic_order": "ferrimagnetic", "kind_of_order_is_decided_in_this_method": false, "net_moment_μB_per_formula_unit": 0.14, "magnetisation_T": 0.007, "site_moments_μB": {"Cu": -0.11, "Ir1": 0.65, "Ir2": -0.39, "Ir3": -0.18, "O5": 0.11, "O2": -0.15, "O3": 0.25, "O1": -0.13}, "spin_polarisation_at_fermi_level_percent": -34, "with_spin_orbit": null, "without_it_on_the_same_k_points": null, "list_of_orders": [{"order": "the ground state's order (spins opposed in all of the Ir1–Ir2 pairs at 3.45 Å, none of the Ir2–Ir3 pairs at 3.49 Å and all of the Ir1–Ir3 pairs at 3.56 Å)", "energy_meV_per_magnetic_atom": -15.8}, {"order": "spins opposed in half of the Ir1–Ir2 pairs at 3.45 Å, half of the Ir2–Ir3 pairs at 3.49 Å and none of the Ir1–Ir3 pairs at 3.56 Å", "energy_meV_per_magnetic_atom": -10.6}, {"order": "spins opposed in half of the Ir1–Ir2 pairs at 3.45 Å, half of the Ir2–Ir3 pairs at 3.49 Å and half of the Ir1–Ir3 pairs at 3.56 Å", "energy_meV_per_magnetic_atom": -7.0}, {"order": "parallel spins, with some smaller moments reversed", "energy_meV_per_magnetic_atom": 0}]}, "structure": {"cell": {"a": 6.316, "b": 6.898, "c": 6.983, "alpha": 61.76, "beta": 88.29, "gamma": 63.35}, "sites": [["Ba", "2i", 0.1253, 0.2713, 0.3365], ["Cu", "1a", 0, 0, 0], ["Ir", "1d", 0.5, 0, 0], ["Ir", "1e", 0.5, 0.5, 0], ["Ir", "1h", 0.5, 0.5, 0.5], ["O", "2i", 0.1606, 0.7025, 0.9951], ["O", "2i", 0.2015, 0.5394, 0.4773], ["O", "2i", 0.2083, 0.103, 0.8225], ["O", "2i", 0.3462, 0.3132, 0.9932], ["O", "2i", 0.3725, 0.8592, 0.2594], ["O", "2i", 0.4267, 0.6771, 0.6754]], "relaxed_in": "r²SCAN+U (U = 3 eV on Cu)", "starting_structure": "a calculated one from the Alexandria database"}, "ground_state": {"method": "r²SCAN+U", "program": "dft", "energy_above_hull_meV_per_atom": 29}, "notes_on_the_results": {"notes": ["By their coarse meshes of k-points, the list's energies can be several meV off.", "The polarisation is averaged over about 0.1 eV, and is negative since it favours the minority spin.", "The crystal's relaxation moved far from the starting structure.", "The crystal's relaxation began in space group R-3m with 18 atoms in the primitive cell, and didn't keep that symmetry.", "The magnetic order is undecided, since the lowest states are too close to rank with confidence. One of them has opposed spins and no net moment, and the values are for another. Spins are opposed in all of the Ir1–Ir2 pairs at 3.45 Å.", "This is the lowest state found from 32 collinear starts. The list's distances and energies, per magnetic atom, are from rougher runs with fewer k-points, on one structure close to the final one. With the two compared states relaxed and with the full k-points, this state lies 151 meV per magnetic atom below the state that parallel spins led to. Some spins of a parallel start turned over by themselves, so there is no relaxed parallel state to compare with. With the full k-points, and relaxed, the order of another kind that might have come closest (at −10.6 in the rougher runs) lies 2.4 meV per magnetic atom above this state. In the list, the lowest state with parallel spins has a net 1.9 μB per formula unit, and the compared run has 4.1. The list leaves out further states, from −4.5 up. The atoms that count as magnetic here are 2/3 of the Ir.", "Parallel spins lie far closer to this order in the list, so they have a lower state than the one that was relaxed. The final difference is then too large for a coupling of the spins.", "The crystal comes out as a metal with its U, which suits insulators: a U favours moments, and an order of charges or orbitals that would open a gap can be missed."]}}